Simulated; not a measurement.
{"formula": "NaCaMnBr6", "space_group": "P312", "property": "orbital make-up of the electronic states", "method": {"name": "r²SCAN+U+rVV10 (U = 1.7 eV on Mn), with Löwdin's projections of the states", "program": "our DFT code", "known_error": "In our tests on eleven compounds of Cr to Ni, VASP's U, which acts on other orbitals than our DFT code's, gave the d states 1 to 9 points more of the valence edge, in one made the lowest empty state another band's, and moved the d states' centre up by up to 0.4 eV and the anion's p down by up to 0.6 in the five where those were compared, while another choice of orbitals often changes a share by 10 to 60% of itself."}, "notes": ["Our DFT code projects the states on free atoms' orbitals, made orthogonal by Löwdin's method, and our own script averages over energy, so counts and shares are approximate.", "A shell's centre is the mean energy of the middle 80% of its filled states, over all its element's atoms, and its marks are the means around their 10% and 90% points. Its count includes its share of the bonds, so a formally empty shell has one too.", "Energies are from the Fermi level, and states are counted down to −12 eV, or −17 for Br 4p. A shell may have gaps between its marks, so its centre is a mean and needn't be a level. Weight in a distant band can pull a mark far out, and the centre too.", "The U lowers the filled states of the shell that it acts on and raises the empty ones, so these figures depend on its size.", "Densities of states are of both spins, and are converged to about 5%, except beside narrow peaks and in dips. Those at the Fermi level are averaged over about 0.1 eV, so beside a steep edge they take in its tail.", "The rest of the states lies in shells that aren't named, such as most elements' outer s, or in no orbital, as between the atoms. Most metals' empty p shells aren't projected on, so their neighbours' counts and shares take in part of that weight.", "The empty d shell of Ca is projected on for the shares, and not for the counts.", "The d shell of Ca is wide enough to take in part of the neighbours' states, so its weight at the Fermi level can be too high.", "These states are calculated without spin–orbit coupling, which would split Br 4p.", "The remaining notes are on the crystal's structure and ground state.", "r²SCAN+U+rVV10 can choose the wrong magnetic order, or give one to a crystal that really has none."], "caution": "The crystal's structure or ground state is in some doubt; see the notes after the results.", "structure": {"cell": {"a": 6.96, "c": 6.319}, "sites": [["Na", "1a", 0, 0, 0], ["Ca", "1d", "1/3", "2/3", 0.5], ["Mn", "1f", "2/3", "1/3", 0.5], ["Br", "6l", 0.3675, 0.0286, 0.7417]], "relaxed_in": "r²SCAN+U+rVV10 (U = 1.7 eV on Mn)", "starting_structure": "a calculated one from the Alexandria database"}, "values": {"filled_shells": {"Mn 3d": {"electrons_per_atom": 5.1, "centre_eV": -3.84, "lower_mark_eV": -4.2, "upper_mark_eV": -1.6}, "Br 4p": {"electrons_per_atom": 5.6, "centre_eV": -1.71, "lower_mark_eV": -3.2, "upper_mark_eV": -0.6}}, "states_at_the_fermi_level_per_eV_per_atom": 0.74, "mean_states_per_eV_per_atom_in_ranges_from_the_fermi_level": {"−1.5 to 0 eV": 1.18, "−0.3 to 0 eV": 0.38, "0 to 0.3 eV": 0.37, "0 to 1.5 eV": 0.074}, "shares_at_the_fermi_level_percent": {"Br 4p": 76, "Mn 3d": 21, "Ca 3d": 1, "the rest": 2}, "states_at_the_fermi_level_per_eV_per_atom_of_its_element": {"Ca 3d": 0.041, "Mn 3d": 1.42, "Br 4p": 0.85}}, "ground_state": {"method": "r²SCAN+U+rVV10", "program": "our DFT code", "energy_above_hull_meV_per_atom": 80, "magnetic_order": "ferromagnetic"}, "notes_on_the_results": {"notes": ["Within 1.5 eV of the Fermi level the density of states, per eV and atom and averaged over about 0.1 eV, is highest (1.64) at −1.00 eV. It stays above half of that from −2.33 to −0.38 eV, which reaches beyond those 1.5 eV. Within 1.5 eV of the Fermi level it is lowest (0.000) at the upper end of that range.", "The remaining notes are on the crystal's structure and ground state.", "The Mn ions lie on a symmetry axis and, by a rough count from the net moment, may have their d level partly filled. Uniform strains that split it led to no clearly lower state, but no run started from a Jahn–Teller distortion that alternates from ion to ion. So r²SCAN+U+rVV10 could have missed a gap that needs such a distortion, or an order of the orbitals or charges.", "The electrons with a U may settle in several states, and this is the lowest that a search found in this cell.", "The crystal comes out as a metal with its U, which suits insulators: a U favours moments, and an order of charges or orbitals that would open a gap can be missed."]}, "run_times": {"this_property": ["Our DFT code, r²SCAN+U+rVV10 single point with density of states, 2 runs (9 atoms, 6×6×6 k-mesh, 11×11×11 k-mesh for the density of states, spin-polarised): 93 s to 1.9 min each on 16 vCPUs (Intel Xeon).", "Of these, the runs added for the analysis of the shells (methods run: r²SCAN+U+rVV10) used 25 vCPU-minutes.", "Of these, the runs added for the analysis of the Fermi level (methods run: r²SCAN+U+rVV10) used 30 vCPU-minutes.", "A calculation may also rest on runs that weren't added for it."]}}